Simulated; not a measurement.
{"formula": "Ni2AuSn", "space_group": "Pmmn", "property": "plasma frequency and Fermi velocity", "method": {"name": "r²SCAN", "program": "The DFT code and BoltzTraP2 26.3.1", "known_error": "In our tests on 28 metals, its plasma frequencies missed the measured ones by 13% in the median and were mostly too high, most of all in the magnets Fe and FeSn, at 1.7 and 2.6 times the measured."}, "notes": ["BoltzTraP2 interpolated the bands from 720 irreducible k-points. The sums over the Fermi surface are at 300 K, without spin–orbit coupling. The plasma frequency is Drude's, unscreened. All electrons are taken to have one mean free path λ, which isn't calculated. Correlations that make electrons heavier are left out."], "structure": {"origin_choice": 2, "cell": {"a": 4.389, "b": 5.907, "c": 4.454}, "sites": [["Ni", "4e", 0.25, 0.0002, 0.2089], ["Au", "2a", 0.25, 0.25, 0.7164], ["Sn", "2b", 0.25, 0.75, 0.7233]], "relaxed_in": "r²SCAN", "starting_structure": "a calculated one from the Alexandria database"}, "values": {"plasma_frequency_eV": 6.01, "rms_fermi_velocity_1e5_m_per_s": 6.25, "resistivity_times_mean_free_path_1e-16_ohm_m2": 8.8, "lowest_plasma_frequency_eV": 5.63, "highest_plasma_frequency_eV": 6.33, "resistivity_times_mean_free_path_along_best_axis_1e-16_ohm_m2": 8.06, "resistivity_times_mean_free_path_along_worst_axis_1e-16_ohm_m2": 9.6}, "ground_state": {"method": "r²SCAN", "program": "dft", "energy_above_hull_meV_per_atom": 76, "magnetic_order": "none"}, "notes_on_the_results": {"notes": ["The plasma frequency is 6.33 eV along a, 6.03 along c and 5.63 along b, with a root mean square of 6.01. On their own k-mesh, these sums have 0.51 states per eV and atom at the Fermi level.", "The resistivity times λ is 8.06 × 10⁻¹⁶ Ω m² along a, 8.90 along c and 9.60 along b, with a harmonic mean of 8.80."]}, "run_times": {"this_property": ["r²SCAN single point with band energies (8 atoms, 392 k-points, bands at 123 k-points): 36 s on 4 vCPUs (Intel Xeon).", "r²SCAN single point with band energies, 4 runs (8 atoms, 392 k-points): from 7 s to 17 s (both of those: bands at 320 k-points) on 16 vCPUs, summing to 56 s.", "BoltzTraP2, band interpolation and Boltzmann transport, 3 runs (8 atoms, 6 bands): from 7 s (123 irreducible k-points) to 8 s (720 irreducible k-points) on 4 vCPUs (AMD EPYC), summing to 22 s.", "Together these used 19 vCPU-minutes."]}}